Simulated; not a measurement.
{"formula": "ScMn6Sn6", "space_group": "P6/mmm", "property": "electric field gradients and quadrupole couplings", "method": {"name": "r²SCAN", "program": "dft", "known_error": "In our tests on 74 crystals, none a known magnet or with a U, 83 quadrupole couplings lay typically 10% from the measured ones, but small ones can be far off, and in four salts with nearly degenerate d orbitals Fe's Mössbauer splittings were mostly 1.6 to 3 times too large."}, "notes": ["The gradients are for atoms at rest. Vzz is the tensor's principal value of largest size. A coupling is the size of eQVzz/h, for the isotope's tabulated quadrupole moment Q (Stone, IAEA, INDC(NDS)-0833, 2021). A site's number counts its element's sites in the structure's order.", "Spin–orbit coupling is left out, which can move the gradients at and beside Sn. In our tests it moved some heavy elements' by next to nothing, and Bi's in Bi₂Se₃ by over half.", "The remaining notes are on the crystal's structure and ground state.", "r²SCAN can give a metal moments that are too large, or that the real one lacks, and can choose the wrong order.", "r²SCAN's large moments on Mn made several metals' volumes over 5% too large in our tests."], "caution": "Some of these results are doubtful; see the notes after them.", "structure": {"cell": {"a": 5.57, "c": 9.061}, "sites": [["Sc", "1a", 0, 0, 0], ["Mn", "6i", 0.5, 0, 0.2466], ["Sn", "2c", "1/3", "2/3", 0], ["Sn", "2d", "1/3", "2/3", 0.5], ["Sn", "2e", 0, 0, 0.3324]], "relaxed_in": "r²SCAN", "starting_structure": "a calculated one from the Materials Project"}, "values": {"sites": {"Sc": {"Vzz_1e21_V_per_m2": -0.45, "asymmetry": 0.53, "Vzz_axis": "at 56° to its shortest bond (to Sn)", "isotope": "45Sc", "quadrupole_coupling_size_MHz": 2.39, "highest_NQR_line_MHz": 0.496}, "Mn": {"Vzz_1e21_V_per_m2": -4.35, "asymmetry": 0.59, "isotope": "55Mn", "quadrupole_coupling_size_MHz": 34.7, "highest_NQR_line_MHz": 9.83}, "Sn1": {"Vzz_1e21_V_per_m2": -14.5, "asymmetry": 0.01}, "Sn2": {"Vzz_1e21_V_per_m2": -19.7, "asymmetry": 0.09}, "Sn3": {"Vzz_1e21_V_per_m2": 1.42, "asymmetry": 0.4}}}, "ground_state": {"method": "r²SCAN", "program": "dft", "energy_above_hull_meV_per_atom": 3, "magnetic_order": "antiferromagnetic", "kind_of_order_is_decided_in_this_method": false}, "notes_on_the_results": {"notes": ["At Mn, Sn1, Sn2 and Sn3, a coarser mesh of k-points may change the gradient by up to a quarter, or by 0.04 × 10²¹ V/m² where it is small.", "The gradients are those of the magnetic state, whose order, uneven filling of the orbitals or slight distortion can give a site a gradient or an asymmetry that the structure's symmetry forbids. Where it makes a site's atoms differ, the largest is given. Vzz runs from −4.35 to −3.12 at Mn. An NQR line leaves out the hyperfine field of that order, which would split it.", "The remaining notes are on the crystal's structure and ground state.", "The magnetic order is undecided, since the lowest states are too close to rank with confidence.", "In its magnetic order, a distortion strains the crystal by up to 0.7% and shifts atoms by up to 0.03 Å, which is averaged out in the structure that is given."]}, "run_times": {"this_property": ["r²SCAN single point with electric field gradients, 2 runs (26 atoms, spin-polarised): 1.8 min (120 k-points) and 2.3 min (243 k-points) on 16 vCPUs (AMD EPYC)."]}}